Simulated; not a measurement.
{"formula": "ZrSe2", "space_group": "P-3m1", "property": "the electronic and static permittivities, Born charges and optical vibrations at Γ", "method": {"name": "the dielectric response, starting from the crystal as relaxed in HSE06+D3", "program": "our DFT code", "run_in": "HSE06+D3", "as_run": ["Our DFT code calculated the response to a field and the vibrations at Γ by perturbation theory in HSE06+D3, for the relaxed crystal."], "by_quantity": ["birefringence: HSE06+D3, of the electrons alone, at long wavelengths; in size", "refractive index: HSE06+D3, of the electrons alone, at long wavelengths"], "in_general": "Perturbation theory gives the electronic permittivity and, except in most magnets, the Born charges. Where it can't take the ground state's functional, another stands in. Harmonic vibrations give the ions' part. Against measurements, r²SCAN's electronic permittivity was typically 5% off (HSE06's 2%), at worst 31% high or 66% low, and the top frequency 3%. Across 120 crystals, r²SCAN's static permittivity was typically 4% off below 20, and 21% above. Our DFT code gives the electrons' response and force constants. A repeat uses VASP. Our own scripts take slopes where runs give only forces or Berry phases, impose symmetry and sum rules, find the modes, and apply Gonze and Lee's formulas."}, "notes": ["Our DFT code calculated the response to a field and the vibrations at Γ by perturbation theory in HSE06+D3, for the relaxed crystal."], "values": {"electronic_permittivity": 10.89, "static_permittivity": 37.4, "refractive_index": 3.3, "birefringence": 0.759, "lowest_optical_vibration_at_Γ_in_cm⁻¹": 122, "highest_vibration_at_Γ_without_the_longitudinal_shift_in_cm⁻¹": 268, "highest_vibration_at_Γ_with_the_longitudinal_shift_in_cm⁻¹": 282}, "structure": {"cell": {"a": 3.721, "c": 5.941}, "sites": [["Zr", "1a", 0, 0, 0], ["Se", "2d", "1/3", "2/3", 0.2654]], "relaxed_in": "HSE06+D3", "starting_structure": "a calculated one from the Materials Project"}, "notes_on_the_results": {"notes": ["Electronic permittivity ε∞, with the ions held: 12.49 in the plane of a and b and 7.70 along c, with a mean of 10.89. Well below the gap and above the vibrations, the mean gives a refractive index of 3.300, and the birefringence is 0.759, with the lower index for a field along c.", "Born charges in e, as means over directions: Zr +5.40 (principal values +2.20, +6.99 and +6.99), Se −2.70 (principal values −3.50, −3.50 and −1.10).", "Static permittivity, with the ions free and the cell held: 51.9 in the plane of a and b and 8.50 along c, with a mean of 37.4. Of the 26.5 that the ions add to the mean, 26.3 comes from the vibration at 122 cm⁻¹ (kinetic energy 63% Zr and 37% Se). The polar vibrations' mean frequency, weighted by what each adds and taken over inverse squares, is 122 cm⁻¹.", "Optical vibrations at Γ, without the longitudinal shift, in cm⁻¹: 122* (×2), 153 (×2), 207, 268*. Those marked * are infrared-active. The lowest one's kinetic energy is 63% Zr and 37% Se, and the highest one's 63% Zr and 37% Se. With the field that a long polar wave brings, the highest frequency in any direction is 282 cm⁻¹."]}, "run_times": {"this_calculation": ["Our DFT code, HSE06+D3 DFPT Γ-point phonons with their ground state (3 atoms, 450 k-points): 86 s on 32 vCPUs (AMD EPYC).", "Our DFT code, HSE06 single point (3 atoms, 144 k-points): 12 s on 16 vCPUs (Intel Xeon).", "Our DFT code, HSE06 DFPT permittivity and Born charges with their ground state (3 atoms, 144 k-points, 2,560-point k-mesh for the field's response in a reduced basis, 32-point k-mesh for the exact exchange in that response): 5.0 min on 16 vCPUs (AMD EPYC).", "Together these used 2.1 vCPU-hours."]}}